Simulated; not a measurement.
{"formula": "MgSeO3", "space_group": "Pnma", "property": "electric field gradients and quadrupole couplings", "method": {"name": "r²SCAN", "program": "dft", "known_error": "In our tests on 74 crystals, 83 quadrupole couplings of various elements lay typically 10% from the measured ones, and within 25% four times in five, though small ones can be far off."}, "notes": ["The gradients are for atoms at rest. Vzz is the tensor's principal value of largest size. A coupling is the size of eQVzz/h, for the isotope's tabulated quadrupole moment Q (Stone, IAEA, INDC(NDS)-0833, 2021). A site's number counts its element's sites in the structure's order.", "The remaining notes are on the crystal's structure and ground state.", "A crystal with this formula and space group has been made, but this one began from another, predicted structure, and needn't have the same arrangement of atoms.", "The gap in r²SCAN is typically 20 to 30% too narrow, by our tests."], "caution": "Some of these results are doubtful; see the notes after them.", "values": {"sites": {"Mg": {"Vzz_1e21_V_per_m2": -0.62, "asymmetry": 0.83, "Vzz_axis": "along a", "isotope": "25Mg", "quadrupole_coupling_size_MHz": 2.98, "highest_NQR_line_MHz": 0.809}, "Se": {"Vzz_1e21_V_per_m2": -36.8, "asymmetry": 0.02}, "O1": {"Vzz_1e21_V_per_m2": 13.7, "asymmetry": 0.13, "isotope": "17O", "quadrupole_coupling_size_MHz": 8.47, "highest_NQR_line_MHz": 2.53}, "O2": {"Vzz_1e21_V_per_m2": 13.8, "asymmetry": 0.13, "isotope": "17O", "quadrupole_coupling_size_MHz": 8.55, "highest_NQR_line_MHz": 2.56}}}, "structure": {"cell": {"a": 5.584, "b": 5.393, "c": 9.163}, "sites": [["Mg", "4c", 0.0022, 0.25, 0.226], ["Se", "4c", 0.3921, 0.25, 0.9086], ["O", "4c", 0.2719, 0.25, 0.0786], ["O", "8d", 0.2411, 0.5021, 0.3277]], "relaxed_in": "r²SCAN", "starting_structure": "a calculated one from the Open Quantum Materials Database"}, "ground_state": {"method": "r²SCAN", "program": "dft", "energy_above_hull_meV_per_atom": 45, "magnetic_order": "none"}, "notes_on_the_results": {"notes": ["Where the asymmetry is near 1, Vzz's sign and axis say little.", "The remaining notes are on the crystal's structure and ground state.", "The crystal lies 45 meV per atom above another structure of this formula, one built by analogy with a form of NiSeO₃, in space group C2/c."]}, "run_times": {"this_property": ["r²SCAN single point with electric field gradients (20 atoms, 150 k-points): 20 s on 4 vCPUs (AMD EPYC)."]}}